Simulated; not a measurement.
{"formula": "Ir2FeAl", "space_group": "Fm-3m", "property": "orbital make-up of the electronic states", "method": {"name": "r²SCAN, with Löwdin's projections of the states", "program": "our DFT code", "known_error": "In our tests on 61 crystals, our DFT code and VASP agreed within 0.05 eV on a centre and 1 point on a share nine times in ten, but another choice of orbitals often changes a share by 10 to 60% of itself, and typically moves a centre by 0.1 eV, or by 0.3 for an early metal's d and 0.7 for a metal's p."}, "notes": ["Our DFT code projects the states on free atoms' orbitals, made orthogonal by Löwdin's method, and our own script averages over energy, so counts and shares are approximate.", "A shell's centre is the mean energy of the middle 80% of its filled states, over all its element's atoms, and its marks are the means around their 10% and 90% points. Its count includes its share of the bonds, so a formally empty shell has one too.", "Energies are from the Fermi level, and states are counted down to −12 eV, or −17 for Al 3p. A shell may have gaps between its marks, so its centre is a mean and needn't be a level. Weight in a distant band can pull a mark far out, and the centre too.", "Densities of states are of both spins, and are converged to about 5%, except beside narrow peaks and in dips. Those at the Fermi level are averaged over about 0.1 eV, so beside a steep edge they take in its tail.", "The rest of the states lies in shells that aren't named, such as most elements' outer s, or in no orbital, as between the atoms. Most metals' empty p shells aren't projected on, so their neighbours' counts and shares take in part of that weight.", "These states are calculated without spin–orbit coupling, which would split Ir 5d.", "The remaining notes are on the crystal's structure and ground state.", "r²SCAN puts the magnetic metals Cr, Fe and Co too low in energy beside many of their compounds, so one that has been made can seem unstable, most of all where that element is among its competing phases.", "r²SCAN can give a metal moments that are too large, or that the real one lacks, and can choose the wrong order."], "values": {"filled_shells": {"Ir 5d": {"electrons_per_atom": 8.2, "centre_eV": -3.95, "lower_mark_eV": -6.5, "upper_mark_eV": -1.8}, "Fe 3d": {"electrons_per_atom": 6.4, "centre_eV": -4.51, "lower_mark_eV": -6.5, "upper_mark_eV": -2.0}, "Al 3p": {"electrons_per_atom": 2.4, "centre_eV": -5.2, "lower_mark_eV": -8.3, "upper_mark_eV": -2.1}}, "states_at_the_fermi_level_per_eV_per_atom": 0.5, "mean_states_per_eV_per_atom_in_ranges_from_the_fermi_level": {"−1.5 to 0 eV": 0.26, "−0.3 to 0 eV": 0.24, "0 to 0.3 eV": 0.93, "0 to 1.5 eV": 0.99}, "shares_at_the_fermi_level_percent": {"Fe 3d": 59, "Ir 5d": 30, "Al 3p": 4, "the rest": 7}, "states_at_the_fermi_level_per_eV_per_atom_of_its_element": {"Ir 5d": 0.3, "Fe 3d": 1.17, "Al 3p": 0.089}}, "structure": {"cell": {"a": 6.004}, "sites": [["Ir", "8c", 0.25, 0.25, 0.25], ["Fe", "4a", 0, 0, 0], ["Al", "4b", 0.5, 0.5, 0.5]], "relaxed_in": "r²SCAN", "starting_structure": "a calculated one from the Materials Project"}, "ground_state": {"method": "r²SCAN", "program": "our DFT code", "energy_above_hull_meV_per_atom": 20, "magnetic_order": "ferromagnetic"}, "notes_on_the_results": {"notes": ["Within 1.5 eV of the Fermi level the density of states, per eV and atom and averaged over about 0.1 eV, is highest (1.45) at +0.95 eV. It stays above half of that from +0.08 to +1.18 eV. Within 1.5 eV of the Fermi level it is lowest (0.073) at −0.30 eV.", "The remaining notes are on the crystal's structure and ground state.", "The crystal lies 20 meV per atom above another structure of this formula, one from our own calculations in space group P4/mmm."]}, "run_times": {"this_property": ["Our DFT code, r²SCAN single point with density of states (4 atoms, 10×10×10 k-mesh, 19×19×19 k-mesh for the density of states, spin-polarised): 31 s on 4 vCPUs (AMD EPYC)."]}}